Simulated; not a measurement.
{"formula": "Mo2Ir3Zn", "space_group": "P4/mmm", "property": "optical response and colour of a metal", "method": {"name": "r²SCAN", "program": "dft", "known_error": "In our tests on 21 metals, its reflectance near 633 nm missed the measured one by 4 percentage points in the median, but by 19 to 28 in copper, TiN and AuAl₂, and in an earlier test by 38 in VN."}, "notes": ["The spectrum is that of independent particles, without local fields or spin–orbit coupling. The free electrons' damping isn't calculated, but taken as 0.1 eV. The transitions between bands are smeared by 0.1 eV, and their lifetimes, which would smooth peaks and dips, are left out.", "A reflectance is a flat surface's at normal incidence, and the colour is that of its mirror reflection in daylight. They and ε are means over polarisations. The film is free-standing and has that mean ε, and the sunlight is AM1.5G. The sphere is far smaller than the wavelength, and a value for a range is a mean over photon energy.", "The lowest plasmon is taken as the first energy at which ε₁ rises through zero with an ε₂ under 2, or under 5 if that zero is sharp."], "values": {"unscreened_plasma_energy_of_free_electrons_eV": 6.51, "least_unscreened_plasma_energy_over_polarisations_eV": 5.43, "polarisation_of_plasmon_and_onset": "across c", "lowest_plasmon_eV": null, "interband_onset_eV": null, "reflectance_percent": {"450 nm": 63, "550 nm": 63, "633 nm": 62, "650 nm": 61}, "permittivity_at_633_nm": {"ε1": 3.3, "ε2": 36}, "interband_ε2": {"0.5 eV": 50, "0.75 eV": 38, "1 eV": 41, "1.25 eV": 33, "1.5 eV": 34, "2 eV": 36, "3 eV": 24, "5 eV": 12}, "colour_CIELAB": {"L*": 83, "a*": 0, "b*": -1, "C*": 1}, "sunlight_absorbed_by_an_opaque_piece_percent": 34, "daylight_through_a_10_nm_film_percent": 11, "width_of_hyperbolic_range_eV": 0.0, "absorption_of_a_small_sphere_in_water_um2_per_um3": {"400 to 700 nm": 8.5, "700 to 1350 nm": 3.8}, "mean_interband_ε2_from_800_to_2500_nm": 38}, "structure": {"cell": {"a": 2.795, "c": 11.06}, "sites": [["Mo", "2g", 0, 0, 0.175], ["Ir", "1c", 0.5, 0.5, 0], ["Ir", "2h", 0.5, 0.5, 0.3387], ["Zn", "1b", 0, 0, 0.5]], "relaxed_in": "r²SCAN", "starting_structure": "a calculated one from the Alexandria database"}, "ground_state": {"method": "r²SCAN", "program": "dft", "energy_above_hull_meV_per_atom": 13, "magnetic_order": "none"}, "notes_on_the_results": {"notes": ["The free electrons' plasma energy is 6.51 eV (7.0 across c and 5.4 along c). The plasmon is given for light polarised across c, where the crystal conducts best. That polarisation's ε₁ first rises through zero at 1.46 eV, but with an ε₂ of 33 that is too damped to count as a plasmon. That polarisation has no plasmon up to 24 eV.", "For light polarised across c, the ε₂ of the transitions between bands is already over 1 at 0.3 eV, the lowest energy that is looked at, so no onset is given.", "The absorption of a small sphere of it in water has no strong, clear peak between 0.5 and 5 eV, but rises to 40 μm² per μm³ by 5 eV. The sphere's plasmon needs ε₁ near −3.5 and a small ε₂.", "From 2.36 eV to 2.58 eV, ε₁ is negative for one polarisation and positive for another, and that is the widest of several such stretches. But to count as hyperbolic it has to be larger in size than ε₂ in both, and no such range is 0.05 eV wide. Within that stretch it comes nearest at 2.48 eV, where ε is 1.7 + 30i across c and −9.5 + 38i along c."]}, "run_times": {"this_property": ["r²SCAN single point with independent-particle optics (6 atoms, 676 k-points, 338-point k-mesh for the optics, 100 bands, k·p interpolation between the k-points): 77 s on 4 vCPUs (AMD EPYC)."]}}